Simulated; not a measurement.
{"material": "Al(001) on NiSi₂(111) (fluorite structure)", "family": "metal films on ceramics with which they would react", "design": {"metal": "Al(001)", "substrate": "NiSi2(111)"}, "interface": "Al(001) on NiSi₂(111) (fluorite structure)", "metal_structure": "fcc", "model": "A clean film on a clean face, at 0 K. It is strained to a common cell with at least six of its atoms to a layer, and never to a smaller one or a multiple of that, even where the two lattices match, so it usually meets the face at many different sites. The work of adhesion is the work to part them, or twice the metal's surface energy if that is less. The contact angle follows from it by the Young–Dupré equation.", "method": "r²SCAN+rVV10 with PAW at 450 eV, in the DFT code. The learned potential PET-MAD searched for the face's reconstruction and the film's placing, and DFT relaxed the lowest that it found, with the ceramic's lower half held and the film's outer layers rigid. There is no dipole correction. Each material's crystal and surface energy, and an insulator's band edges, were calculated once beforehand, and aren't among this design's timed runs.", "check_against_measurements": {"summary": "This method failed its check. On 45 pairs that would react, changes in the work of adhesion were 1.3 J/m² from those of liquid drops, mostly read at second hand, where 0.45 was allowed and predicting none gives 0.94. Under half of the large changes had the right sign. The drops' works were divided by 0.78, for temperature. A real drop lies on the products of its reaction, while this film lies on the unreacted crystal. The angle was not scored, and the height and any barrier are unchecked.", "properties": {}}, "work_of_adhesion_J_per_m2": 1.81, "work_to_part_J_per_m2": 1.81, "work_to_part_before_sides_relax_J_per_m2": 1.96, "work_to_part_by_PET_MAD_J_per_m2": 1.67, "given_back_as_sides_relax_J_per_m2": {"film": 0.08, "ceramic": 0.06}, "contact_angle_degrees": 59, "metal_surface_energy_J_per_m2": 1.2, "ceramic_surface_energy_mean_of_both_faces_J_per_m2": 1.33, "first_layer_above_highest_ceramic_atom_angstrom": 1.99, "first_layer_to_nearest_ceramic_atom": {"Al–Si": {"least_angstrom": 2.43, "mean_angstrom": 2.58, "film_atoms": 11, "film_atoms_near_the_least": 10, "near_means_within_angstrom": 0.35}, "Al–Ni": {"least_angstrom": 2.58, "mean_angstrom": 3.2, "film_atoms": 11, "film_atoms_near_the_least": 2, "near_means_within_angstrom": 0.35}}, "in_the_top_angstrom_of_a_cell_of_the_bare_face": "1 Si and 1 Ni", "area_angstrom2": 87.6, "film_principal_strains": [0.0503, -0.0471], "angle_as_laid_between_film_shortest_in_plane_bond_and_face_shortest_repeat_degrees": 5.8, "k_mesh": [4, 2, 1], "crystals": ["NiSi₂ is indexed in Fm-3m, with a = 5.376 Å, as DFT relaxed it. It started from the Crystallography Open Database's entry 1537763, which PET-MAD relaxed first."], "structure_relaxed_by_PET_MAD": {"cell_angstrom": [[5.702, 3.292, 0.0], [-9.504, 9.877, 0.0], [0.0, 0.0, 26.807]], "elements": ["Si", "Si", "Si", "Si", "Si", "Si", "Si", "Ni", "Ni", "Ni", "Ni", "Ni", "Ni", "Ni", "Si", "Si", "Si", "Si", "Si", "Si", "Si", "Si", "Si", "Si", "Si", "Si", "Si", "Si", "Ni", "Ni", "Ni", "Ni", "Ni", "Ni", "Ni", "Si", "Si", "Si", "Si", "Si", "Si", "Si", "Si", "Si", "Si", "Si", "Si", "Si", "Si", "Ni", "Ni", "Ni", "Ni", "Ni", "Ni", "Ni", "Si", "Si", "Si", "Si", "Si", "Si", "Si", "Al", "Al", "Al", "Al", "Al", "Al", "Al", "Al", "Al", "Al", "Al", "Al", "Al", "Al", "Al", "Al", "Al", "Al", "Al", "Al", "Al", "Al", "Al", "Al", "Al", "Al", "Al", "Al", "Al", "Al", "Al", "Al", "Al", "Al", "Al", "Al", "Al", "Al", "Al", "Al", "Al", "Al", "Al", "Al"], "positions_angstrom": [[-7.613, 8.774, 5.5], [-0.01, 8.774, 5.5], [-3.812, 8.774, 5.5], [1.891, 5.482, 5.5], [-1.911, 5.482, 5.5], [3.792, 2.19, 5.5], [-0.01, 2.19, 5.5], [-3.808, 10.971, 6.205], [-1.907, 7.679, 6.205], [-5.709, 7.679, 6.205], [-0.006, 4.387, 6.205], [-3.808, 4.387, 6.205], [1.894, 1.094, 6.205], [3.795, 4.387, 6.205], [-5.708, 9.874, 6.907], [-3.808, 6.582, 6.907], [-1.907, 9.874, 6.907], [-1.907, 3.289, 6.907], [-0.006, 6.582, 6.907], [5.696, 3.289, 6.907], [1.895, 3.289, 6.907], [-3.804, 10.973, 8.491], [-1.903, 7.68, 8.491], [-5.705, 7.68, 8.491], [-0.002, 4.388, 8.491], [-3.804, 4.388, 8.491], [-7.606, 10.973, 8.491], [3.799, 4.388, 8.491], [-5.702, 9.877, 9.264], [-3.802, 6.584, 9.264], [-1.901, 9.877, 9.264], [-1.901, 3.292, 9.264], [-0.0, 6.584, 9.264], [0.0, 0.0, 9.264], [1.901, 3.292, 9.264], [-7.605, 8.784, 10.036], [-0.004, 8.775, 9.992], [-3.808, 8.78, 9.99], [1.904, 5.484, 10.026], [-1.904, 5.482, 10.068], [-5.702, 12.069, 10.049], [0.004, 2.192, 10.014], [-5.723, 9.878, 11.618], [-3.809, 6.573, 11.621], [-1.913, 9.882, 11.604], [-1.871, 3.294, 11.666], [-0.012, 6.567, 11.66], [5.702, 3.284, 11.605], [1.928, 3.283, 11.618], [-7.621, 8.792, 12.357], [-0.028, 8.777, 12.246], [-3.816, 8.785, 12.246], [1.933, 5.482, 12.305], [-1.919, 5.482, 12.414], [3.8, 2.176, 12.381], [0.038, 2.165, 12.281], [-3.79, 10.961, 13.126], [-1.949, 7.718, 13.139], [-5.71, 7.676, 13.071], [0.08, 4.35, 13.136], [-3.863, 4.394, 13.177], [1.864, 1.115, 13.317], [3.851, 4.368, 13.169], [-2.392, 16.233, 15.266], [-3.99, 13.948, 15.237], [0.012, 14.981, 14.952], [-4.61, 17.729, 15.43], [-6.369, 15.331, 15.328], [-6.736, 19.252, 15.074], [-8.543, 16.898, 15.43], [-9.008, 20.699, 15.446], [-5.105, 21.652, 15.415], [-11.373, 22.087, 14.921], [-7.383, 23.103, 15.361], [-0.356, 16.669, 17.232], [-2.079, 14.311, 17.273], [-3.797, 11.952, 17.222], [-2.62, 18.166, 17.301], [-4.356, 15.765, 17.287], [-4.883, 19.685, 17.306], [-6.59, 17.315, 17.312], [-7.092, 21.198, 17.33], [-8.824, 18.805, 17.345], [-9.371, 22.772, 17.168], [-11.057, 20.376, 17.258], [-2.355, 16.263, 19.312], [-4.083, 13.868, 19.312], [-0.109, 14.766, 19.312], [-4.602, 17.759, 19.312], [-6.33, 15.365, 19.312], [-6.848, 19.256, 19.312], [-8.576, 16.861, 19.312], [-9.094, 20.752, 19.312], [-5.12, 21.65, 19.312], [-11.341, 22.249, 19.312], [-7.366, 23.146, 19.312], [-0.368, 16.712, 21.307], [-2.096, 14.317, 21.307], [-3.824, 11.923, 21.307], [-2.614, 18.208, 21.307], [-4.342, 15.814, 21.307], [-4.861, 19.705, 21.307], [-6.589, 17.31, 21.307], [-7.107, 21.201, 21.307], [-8.835, 18.807, 21.307], [-9.354, 22.698, 21.307], [-11.082, 20.303, 21.307]]}, "structure_relaxed_by_DFT": {"cell_angstrom": [[5.702, 3.292, 0.0], [-9.504, 9.877, 0.0], [0.0, 0.0, 26.807]], "elements": ["Si", "Si", "Si", "Si", "Si", "Si", "Si", "Ni", "Ni", "Ni", "Ni", "Ni", "Ni", "Ni", "Si", "Si", "Si", "Si", "Si", "Si", "Si", "Si", "Si", "Si", "Si", "Si", "Si", "Si", "Ni", "Ni", "Ni", "Ni", "Ni", "Ni", "Ni", "Si", "Si", "Si", "Si", "Si", "Si", "Si", "Si", "Si", "Si", "Si", "Si", "Si", "Si", "Ni", "Ni", "Ni", "Ni", "Ni", "Ni", "Ni", "Si", "Si", "Si", "Si", "Si", "Si", "Si", "Al", "Al", "Al", "Al", "Al", "Al", "Al", "Al", "Al", "Al", "Al", "Al", "Al", "Al", "Al", "Al", "Al", "Al", "Al", "Al", "Al", "Al", "Al", "Al", "Al", "Al", "Al", "Al", "Al", "Al", "Al", "Al", "Al", "Al", "Al", "Al", "Al", "Al", "Al", "Al", "Al", "Al", "Al", "Al"], "positions_angstrom": [[-7.613, 8.774, 5.5], [-0.01, 8.774, 5.5], [-3.812, 8.774, 5.5], [1.891, 5.482, 5.5], [-1.911, 5.482, 5.5], [3.792, 2.19, 5.5], [-0.01, 2.19, 5.5], [-3.808, 10.971, 6.205], [-1.907, 7.679, 6.205], [-5.709, 7.679, 6.205], [-0.006, 4.387, 6.205], [-3.808, 4.387, 6.205], [1.894, 1.094, 6.205], [3.795, 4.387, 6.205], [-5.708, 9.874, 6.907], [-3.808, 6.582, 6.907], [-1.907, 9.874, 6.907], [-1.907, 3.289, 6.907], [-0.006, 6.582, 6.907], [5.696, 3.289, 6.907], [1.895, 3.289, 6.907], [-3.804, 10.973, 8.491], [-1.903, 7.68, 8.491], [-5.705, 7.68, 8.491], [-0.002, 4.388, 8.491], [-3.804, 4.388, 8.491], [-7.606, 10.973, 8.491], [3.799, 4.388, 8.491], [-5.702, 9.877, 9.264], [-3.802, 6.584, 9.264], [-1.901, 9.877, 9.264], [-1.901, 3.292, 9.264], [0.0, 6.584, 9.264], [0.0, 0.0, 9.264], [1.901, 3.292, 9.264], [-7.606, 8.784, 10.064], [-0.006, 8.776, 10.026], [-3.805, 8.78, 10.022], [1.904, 5.489, 10.055], [-1.905, 5.485, 10.081], [-5.706, 12.067, 10.071], [0.002, 2.192, 10.038], [-5.724, 9.872, 11.614], [-3.822, 6.577, 11.618], [-1.918, 9.878, 11.614], [-1.887, 3.284, 11.646], [-0.01, 6.57, 11.652], [5.696, 3.283, 11.599], [1.916, 3.273, 11.614], [-7.627, 8.796, 12.37], [-0.03, 8.774, 12.282], [-3.822, 8.789, 12.279], [1.923, 5.476, 12.332], [-1.926, 5.481, 12.387], [3.797, 2.169, 12.382], [0.021, 2.166, 12.302], [-3.801, 10.968, 13.122], [-1.952, 7.695, 13.108], [-5.72, 7.679, 13.064], [0.037, 4.358, 13.093], [-3.842, 4.396, 13.136], [1.862, 1.119, 13.254], [3.828, 4.363, 13.127], [-2.38, 16.269, 15.229], [-4.028, 13.982, 15.183], [-0.024, 14.916, 14.976], [-4.58, 17.754, 15.408], [-6.374, 15.333, 15.288], [-6.768, 19.258, 15.133], [-8.542, 16.9, 15.386], [-9.062, 20.725, 15.448], [-5.091, 21.663, 15.368], [-11.381, 22.133, 14.947], [-7.384, 23.082, 15.337], [-0.356, 16.682, 17.192], [-2.067, 14.299, 17.171], [-3.796, 11.966, 17.156], [-2.596, 18.186, 17.256], [-4.329, 15.772, 17.227], [-4.855, 19.706, 17.268], [-6.572, 17.32, 17.241], [-7.081, 21.188, 17.262], [-8.806, 18.803, 17.288], [-9.358, 22.754, 17.177], [-11.078, 20.348, 17.238], [-2.342, 16.263, 19.237], [-4.07, 13.868, 19.237], [-0.095, 14.766, 19.237], [-4.588, 17.759, 19.237], [-6.316, 15.365, 19.237], [-6.834, 19.256, 19.237], [-8.562, 16.861, 19.237], [-9.081, 20.752, 19.237], [-5.106, 21.65, 19.237], [-11.327, 22.248, 19.237], [-7.353, 23.146, 19.237], [-0.354, 16.712, 21.232], [-2.082, 14.317, 21.232], [-3.81, 11.923, 21.232], [-2.601, 18.208, 21.232], [-4.329, 15.814, 21.232], [-4.847, 19.704, 21.232], [-6.575, 17.31, 21.232], [-7.094, 21.201, 21.232], [-8.822, 18.807, 21.232], [-9.34, 22.698, 21.232], [-11.068, 20.303, 21.232]]}, "notes_on_the_results": {"warnings": ["The ceramic's top, from which the height is taken, is at its highest Si, and 0.22 Å above the bare face's. Of the atoms in its outer 1 Å, 2 of 7 Si have risen by 0.11 to 0.23 Å. The rest have kept their heights within 0.1 Å.", "By PET-MAD's energies of known phases, these two would react, by 0.12 eV an atom. This is their contact before any new phase has grown."]}, "run_times": ["search of a film's placings with PET-MAD (107 atoms): 62 s on 16 vCPUs (AMD EPYC).", "r²SCAN+rVV10 relaxation of a slab, 5 runs (44 to 107 atoms): 30 to 230 s each on 16 vCPUs (Intel Xeon)."]}